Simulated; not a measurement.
{"series": "Dopants on 1.04% of the O sites of α-Ga₂O₃ (6.5×10²⁰ cm⁻³)", "what_changes": "the dopant", "about": "These values are gathered from the members' own records, and the series may have further members that aren't given here. A pair of members is compared in the methods that have both. The methods disagree on it if two put it in opposite orders, each by more than any stated margin, and it's otherwise too close to tell if one is within that margin. Signs are counted likewise. A percentage is null where the mean size is within the margin. Agreement between methods doesn't show that they're right.", "quantities": [{"quantity": "free electrons for each dopant, with holes negative", "methods_and_checks": ["Plane-wave PAW calculations in VASP 6.6.1 (our patched build) of ordered supercells with the undoped lattice, on r²SCAN's structures (with rVV10 in a layered host), with no spin–orbit coupling. Our own script unfolds their bands onto the host's."], "members": [{"member": "H", "note": "In r²SCAN, TASK and LAK its effect on the Fermi level is uncertain.", "r²SCAN": 1.0, "TASK": 1.0, "LAK": 1.0}, {"member": "F", "r²SCAN": 1.0, "TASK": 1.0, "LAK": 1.0}, {"member": "Cl", "r²SCAN": 1.0, "TASK": 1.0, "LAK": 1.0}], "agreement": {"margin": 0.15, "all methods": {"on_each_member's_sign": {"agree": 3, "disagree": 0}, "on_each_pair's_order": {"agree": 0, "disagree": 0, "too_close_to_tell": 3}}, "TASK against r²SCAN": {"on_each_member's_sign": {"agree": 3, "disagree": 0}, "on_each_pair's_order": {"agree": 0, "disagree": 0, "too_close_to_tell": 3}, "mean_difference": 0.0, "mean_absolute_difference_as_percent_of_the_mean_size": 0.0, "mean_absolute_difference_in_changes_between_members_as_percent_of_their_mean_size": null}, "LAK against r²SCAN": {"on_each_member's_sign": {"agree": 3, "disagree": 0}, "on_each_pair's_order": {"agree": 0, "disagree": 0, "too_close_to_tell": 3}, "mean_difference": 0.0, "mean_absolute_difference_as_percent_of_the_mean_size": 0.0, "mean_absolute_difference_in_changes_between_members_as_percent_of_their_mean_size": null}}}, {"quantity": "the change in the gap between the host's band edges, at the undoped lattice, in eV", "methods_and_checks": ["Plane-wave PAW calculations in VASP 6.6.1 (our patched build) of ordered supercells with the undoped lattice, on r²SCAN's structures (with rVV10 in a layered host), with no spin–orbit coupling. Our own script unfolds their bands onto the host's. None of these functionals has the carriers' dynamical screening, which narrows a real doped crystal's gap, and only the hybrid has part of their exchange. The gap's narrowing by carriers missed our check: for Si in β-Ga₂O₃ and Zn in GaAs, HSE06 gave only about 12% of that inferred from measurements, and the meta-GGAs about 5%. For 11 isovalent dopants in tetrahedral hosts and In₂O₃, HSE06's change of gap, with the lattice free, always had the measured sign, and a median error of 0.02 eV, or 18% (15 to 34% in the meta-GGAs). It missed our check on the differences between one host's dopants. The array's shape matters. For 147 dopants in two shapes of cell, scaled to one concentration, r²SCAN's change of gap differed by a median of 0.012 eV (28% of it), and for one in ten by over 0.04 eV, or more than its own size. The edges are the host's own, at 0.45 of the way from Γ to X and at Γ, and each is the mean of any states that the dopant splits, at one k-point of the cell. Its own states, a split-off one or another valley may lie further into the gap."], "members": [{"member": "H", "note": "In r²SCAN, TASK and LAK its effect on the Fermi level is uncertain.", "r²SCAN": 0.089, "TASK": 0.066, "LAK": 0.083}, {"member": "F", "r²SCAN": -0.037, "TASK": -0.044, "LAK": -0.039}, {"member": "Cl", "r²SCAN": 0.014, "TASK": 0.002, "LAK": 0.019}], "agreement": {"margin": 0.01, "all methods": {"on_each_member's_sign": {"agree": 2, "disagree": 0, "too_close_to_tell": 1}, "on_each_pair's_order": {"agree": 3, "disagree": 0}}, "TASK against r²SCAN": {"on_each_member's_sign": {"agree": 2, "disagree": 0, "too_close_to_tell": 1}, "on_each_pair's_order": {"agree": 3, "disagree": 0}, "mean_difference": -0.014, "mean_absolute_difference_as_percent_of_the_mean_size": 30.0, "mean_absolute_difference_in_changes_between_members_as_percent_of_their_mean_size": 12.7}, "LAK against r²SCAN": {"on_each_member's_sign": {"agree": 3, "disagree": 0}, "on_each_pair's_order": {"agree": 3, "disagree": 0}, "mean_difference": -0.001, "mean_absolute_difference_as_percent_of_the_mean_size": 9.3, "mean_absolute_difference_in_changes_between_members_as_percent_of_their_mean_size": 8.7}}}, {"quantity": "the change in the gap once the lattice is free, in eV", "methods_and_checks": ["Plane-wave PAW calculations in VASP 6.6.1 (our patched build) of ordered supercells with the undoped lattice, on r²SCAN's structures (with rVV10 in a layered host), with no spin–orbit coupling. Our own script unfolds their bands onto the host's. None of these functionals has the carriers' dynamical screening, which narrows a real doped crystal's gap, and only the hybrid has part of their exchange. The gap's narrowing by carriers missed our check: for Si in β-Ga₂O₃ and Zn in GaAs, HSE06 gave only about 12% of that inferred from measurements, and the meta-GGAs about 5%. For 11 isovalent dopants in tetrahedral hosts and In₂O₃, HSE06's change of gap, with the lattice free, always had the measured sign, and a median error of 0.02 eV, or 18% (15 to 34% in the meta-GGAs). It missed our check on the differences between one host's dopants. The array's shape matters. For 147 dopants in two shapes of cell, scaled to one concentration, r²SCAN's change of gap differed by a median of 0.012 eV (28% of it), and for one in ten by over 0.04 eV, or more than its own size. The edges are the host's own, at 0.45 of the way from Γ to X and at Γ, and each is the mean of any states that the dopant splits, at one k-point of the cell. Its own states, a split-off one or another valley may lie further into the gap. To that is added the undoped host's change of gap, in r²SCAN, under the strain that would free the doped cell."], "members": [{"member": "H", "note": "In r²SCAN, TASK and LAK its effect on the Fermi level is uncertain.", "r²SCAN": 0.042, "TASK": 0.019, "LAK": 0.036}, {"member": "F", "r²SCAN": -0.097, "TASK": -0.104, "LAK": -0.099}, {"member": "Cl", "r²SCAN": -0.116, "TASK": -0.128, "LAK": -0.11}], "agreement": {"margin": 0.01, "all methods": {"on_each_member's_sign": {"agree": 3, "disagree": 0}, "on_each_pair's_order": {"agree": 3, "disagree": 0}}, "TASK against r²SCAN": {"on_each_member's_sign": {"agree": 3, "disagree": 0}, "on_each_pair's_order": {"agree": 3, "disagree": 0}, "mean_difference": -0.014, "mean_absolute_difference_as_percent_of_the_mean_size": 16.5, "mean_absolute_difference_in_changes_between_members_as_percent_of_their_mean_size": 10.1}, "LAK against r²SCAN": {"on_each_member's_sign": {"agree": 3, "disagree": 0}, "on_each_pair's_order": {"agree": 3, "disagree": 0}, "mean_difference": -0.000667, "mean_absolute_difference_as_percent_of_the_mean_size": 5.5, "mean_absolute_difference_in_changes_between_members_as_percent_of_their_mean_size": 7.6}}}, {"quantity": "the Fermi level's depth into the conduction band, in eV", "methods_and_checks": ["Plane-wave PAW calculations in VASP 6.6.1 (our patched build) of ordered supercells with the undoped lattice, on r²SCAN's structures (with rVV10 in a layered host), with no spin–orbit coupling. Our own script unfolds their bands onto the host's. The rise of the absorption edge, or of the Fermi level over the valence edge, missed our check: for 10 donors in oxides and GaN, HSE06's was always above the measured one, by a median of 0.24 eV, or 82%, and the meta-GGAs' by 0.23 to 0.29 eV. It had the right order in 39 of the 41 pairs of one lab's samples that differ by over 0.05 eV. Between two shapes of cell, for 120 donors and acceptors in r²SCAN, the dopant's effect on the Fermi level differed by a median of 0.006 eV (2% of its depth), and for one in ten by over 0.04 eV (9%). Its effect on the mass differed by under 4% of the mass for nine in ten."], "members": [{"member": "H", "note": "In r²SCAN, TASK and LAK its effect on the Fermi level is uncertain.", "r²SCAN": 0.804, "TASK": 0.737, "LAK": 0.786}, {"member": "F", "r²SCAN": 0.882, "TASK": 0.822, "LAK": 0.862}, {"member": "Cl", "r²SCAN": 0.88, "TASK": 0.821, "LAK": 0.86}], "agreement": {"margin": 0.03, "all methods": {"on_each_member's_sign": {"agree": 3, "disagree": 0}, "on_each_pair's_order": {"agree": 2, "disagree": 0, "too_close_to_tell": 1}}, "TASK against r²SCAN": {"on_each_member's_sign": {"agree": 3, "disagree": 0}, "on_each_pair's_order": {"agree": 2, "disagree": 0, "too_close_to_tell": 1}, "mean_difference": -0.062, "mean_absolute_difference_as_percent_of_the_mean_size": 7.2, "mean_absolute_difference_in_changes_between_members_as_percent_of_their_mean_size": 10.3}, "LAK against r²SCAN": {"on_each_member's_sign": {"agree": 3, "disagree": 0}, "on_each_pair's_order": {"agree": 2, "disagree": 0, "too_close_to_tell": 1}, "mean_difference": -0.0193, "mean_absolute_difference_as_percent_of_the_mean_size": 2.3, "mean_absolute_difference_in_changes_between_members_as_percent_of_their_mean_size": 2.6}}}, {"quantity": "the electrons' optical mass, in free electron masses", "methods_and_checks": ["Plane-wave PAW calculations in VASP 6.6.1 (our patched build) of ordered supercells with the undoped lattice, on r²SCAN's structures (with rVV10 in a layered host), with no spin–orbit coupling. Our own script unfolds their bands onto the host's. The masses missed our check against measured plasma energies: for 10 pairs of host and dopant, HSE06's median error was 32%, and the meta-GGAs' 19 to 34%. In HSE06, Mo in In₂O₃ got no mass, and counts as a miss. P in Ge was within 1%, Sn in In₂O₃ about 10% too light, C in GaAs 45% too heavy, and Nb in SrTiO₃ 65% too light. Two labs' masses for Al in ZnO themselves differ by a factor of 1.8. Between two shapes of cell, for 120 donors and acceptors in r²SCAN, the dopant's effect on the Fermi level differed by a median of 0.006 eV (2% of its depth), and for one in ten by over 0.04 eV (9%). Its effect on the mass differed by under 4% of the mass for nine in ten."], "members": [{"member": "H", "note": "In r²SCAN, TASK and LAK its effect on the Fermi level is uncertain.", "r²SCAN": 0.411, "TASK": 0.45, "LAK": 0.417}, {"member": "F", "r²SCAN": 0.373, "TASK": 0.387, "LAK": 0.376}, {"member": "Cl", "r²SCAN": 0.374, "TASK": 0.389, "LAK": 0.378}], "agreement": {"margin": 0.03, "all methods": {"on_each_member's_sign": {"agree": 3, "disagree": 0}, "on_each_pair's_order": {"agree": 2, "disagree": 0, "too_close_to_tell": 1}}, "TASK against r²SCAN": {"on_each_member's_sign": {"agree": 3, "disagree": 0}, "on_each_pair's_order": {"agree": 2, "disagree": 0, "too_close_to_tell": 1}, "mean_difference": 0.0227, "mean_absolute_difference_as_percent_of_the_mean_size": 5.9, "mean_absolute_difference_in_changes_between_members_as_percent_of_their_mean_size": null}, "LAK against r²SCAN": {"on_each_member's_sign": {"agree": 3, "disagree": 0}, "on_each_pair's_order": {"agree": 2, "disagree": 0, "too_close_to_tell": 1}, "mean_difference": 0.00433, "mean_absolute_difference_as_percent_of_the_mean_size": 1.1, "mean_absolute_difference_in_changes_between_members_as_percent_of_their_mean_size": null}}}, {"quantity": "the electrons' optical mass over that of the undoped host's rigid bands with as many, less one, in %", "methods_and_checks": ["Plane-wave PAW calculations in VASP 6.6.1 (our patched build) of ordered supercells with the undoped lattice, on r²SCAN's structures (with rVV10 in a layered host), with no spin–orbit coupling. Our own script unfolds their bands onto the host's. Between two shapes of cell, for 120 donors and acceptors in r²SCAN, the dopant's effect on the Fermi level differed by a median of 0.006 eV (2% of its depth), and for one in ten by over 0.04 eV (9%). Its effect on the mass differed by under 4% of the mass for nine in ten."], "members": [{"member": "H", "note": "In r²SCAN, TASK and LAK its effect on the Fermi level is uncertain.", "r²SCAN": 10.0, "TASK": 16.0, "LAK": 11.0}, {"member": "F", "r²SCAN": 0.0, "TASK": 0.0, "LAK": 0.0}, {"member": "Cl", "r²SCAN": 0.0, "TASK": 0.0, "LAK": 0.0}], "agreement": {"margin": 8.0, "all methods": {"on_each_member's_sign": {"agree": 1, "disagree": 0, "too_close_to_tell": 2}, "on_each_pair's_order": {"agree": 2, "disagree": 0, "too_close_to_tell": 1}}, "TASK against r²SCAN": {"on_each_member's_sign": {"agree": 1, "disagree": 0, "too_close_to_tell": 2}, "on_each_pair's_order": {"agree": 2, "disagree": 0, "too_close_to_tell": 1}, "mean_difference": 2.0, "mean_absolute_difference_as_percent_of_the_mean_size": null, "mean_absolute_difference_in_changes_between_members_as_percent_of_their_mean_size": null}, "LAK against r²SCAN": {"on_each_member's_sign": {"agree": 1, "disagree": 0, "too_close_to_tell": 2}, "on_each_pair's_order": {"agree": 2, "disagree": 0, "too_close_to_tell": 1}, "mean_difference": 0.333, "mean_absolute_difference_as_percent_of_the_mean_size": null, "mean_absolute_difference_in_changes_between_members_as_percent_of_their_mean_size": null}}}, {"quantity": "the lattice's mean linear strain over the dopants' density, in Å³", "methods_and_checks": ["r²SCAN in VASP 6.6.1 (our patched build): the stress of an ordered supercell, relaxed at the undoped lattice, over the host's stiffness. Against measured lattices, for 17 dopants in Si, Ge, diamond, GaAs, GaSb and two oxides, the median error in the strain over the dopants' density was 0.25 Å³, or 9%, with every sign right, which passed our check. In those oxides, Nb's in SrTiO₃ was 1% too large, and Sn's in In₂O₃ 37% too small. It has no layered host."], "members": [{"member": "H", "note": "In r²SCAN, TASK and LAK its effect on the Fermi level is uncertain.", "r²SCAN": 2.16}, {"member": "F", "r²SCAN": 2.77}, {"member": "Cl", "r²SCAN": 5.99}]}, {"quantity": "the scattering potential for electrons, in eV Å³", "methods_and_checks": ["Plane-wave PAW calculations in VASP 6.6.1 (our patched build) of ordered supercells with the undoped lattice, on r²SCAN's structures (with rVV10 in a layered host), with no spin–orbit coupling. Our own script unfolds their bands onto the host's. The array folds host states near the conduction edge onto each other, and the dopant's self-consistent potential mixes them. The scattering potential is the root-mean-square matrix element between those that first become nearly level, about 1.04 eV from the edge and 0.59 Å⁻¹ apart, times the cell's volume. Where a second band is nearly level at the same wavevector, the mean includes the element with it too, which may be zero by symmetry. In the Born approximation the rate of scattering between them goes as its square. It isn't a mobility, and says nothing of scattering between other states. It's left out where the dopant mixes them strongly with further levels. It hasn't been checked against measurements."], "members": [{"member": "H", "note": "In r²SCAN, TASK and LAK its effect on the Fermi level is uncertain.", "r²SCAN": 200.0, "TASK": 220.0, "LAK": 200.0}, {"member": "F", "r²SCAN": 42.0, "TASK": 42.0, "LAK": 48.0}, {"member": "Cl", "r²SCAN": 29.0, "TASK": 31.0, "LAK": 28.0}], "agreement": {"margin": 10.0, "all methods": {"on_each_member's_sign": {"agree": 3, "disagree": 0}, "on_each_pair's_order": {"agree": 3, "disagree": 0}}, "TASK against r²SCAN": {"on_each_member's_sign": {"agree": 3, "disagree": 0}, "on_each_pair's_order": {"agree": 3, "disagree": 0}, "mean_difference": 7.33, "mean_absolute_difference_as_percent_of_the_mean_size": 8.1, "mean_absolute_difference_in_changes_between_members_as_percent_of_their_mean_size": 11.7}, "LAK against r²SCAN": {"on_each_member's_sign": {"agree": 3, "disagree": 0}, "on_each_pair's_order": {"agree": 3, "disagree": 0}, "mean_difference": 1.67, "mean_absolute_difference_as_percent_of_the_mean_size": 2.6, "mean_absolute_difference_in_changes_between_members_as_percent_of_their_mean_size": 4.1}}}]}